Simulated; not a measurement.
{"formula": "La3Rh4Ge2", "space_group": "C2/m", "property": "Bader charges", "method": {"name": "r²SCAN, with Bader's analysis of the density", "program": "our DFT code", "known_error": "In our tests on over 100 crystals, our DFT code's and VASP's mean charges of an element differed by 0.01 e in the median, and by about 0.3 e at most, in perchlorates, where our DFT code's match a calculation with all the electrons."}, "notes": ["Sites are numbered by element in the order of the structure's list, and are given only where an element's atoms differ by 0.05 e or more.", "A Bader charge is not an oxidation state: in a salt it's usually smaller, and in an alloy it also counts how the atoms share the space.", "Our own script averages the atoms' charges, and gives any maximum of the density on a bond between two like atoms of a non-metal or metalloid to those atoms.", "Electrons between the atoms, as in an electride, count as an atom's unless the density has a maximum there."], "structure": {"cell": {"a": 11.164, "b": 4.222, "c": 8.885, "beta": 111.36}, "sites": [["La", "2a", 0, 0, 0], ["La", "4i", 0.3651, 0, 0.3078], ["Rh", "4i", 0.1538, 0, 0.4405], ["Rh", "4i", 0.2836, 0, 0.9314], ["Ge", "4i", 0.3543, 0, 0.6975]], "relaxed_in": "r²SCAN", "starting_structure": "a calculated one from the Alexandria database"}, "values": {"mean_charges_e": {"La": 1.48, "Rh": -0.98, "Ge": -0.26}, "charges_of_unlike_sites_e": {"La1": 1.53, "La2": 1.46, "Rh1": -0.92, "Rh2": -1.04}, "mean_basin_volumes_Å3": {"La": 22.1, "Rh": 22.9, "Ge": 18.6}}, "ground_state": {"method": "r²SCAN", "program": "our DFT code", "energy_above_hull_meV_per_atom": 68, "magnetic_order": "none"}, "run_times": {"this_property": ["Our DFT code, r²SCAN single point with Bader charges (9 atoms, 480 k-points): 22 s on 16 vCPUs (AMD EPYC)."]}}